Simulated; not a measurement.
{"formula": "TlAg2AlF6", "space_group": "R-3", "property": "spin–orbit splittings at the band edges", "method": {"name": "r²SCAN with spin–orbit coupling", "program": "dft", "known_error": "In our tests on 11 semiconductors with no atom heavier than tellurium, r²SCAN's split-off energies were typically 5% under the measured ones (in Carrier and Wei, arXiv:cond-mat/0403409), while its gaps are usually too narrow, and its spin splittings have had only one test against measurement (Sakano et al., arXiv:1205.3005)."}, "notes": ["The bands, and so the gap, were made self-consistent with spin–orbit coupling, with no atom moved.", "The crystal has an inversion, which with time reversal keeps every level twofold, so no band's spins are split.", "Coordinates of k are in the reciprocal axes of the conventional cell.", "The remaining notes are on the crystal's structure and ground state.", "r²SCAN puts Cu's and Ag's filled d levels too high, so such a compound's gap is typically 1 to 2 eV too narrow, and can close.", "With spin–orbit coupling a gap in r²SCAN is usually too narrow, so it needn't be nearer the real one than the gap without."], "values": {"r²SCAN_gap_without_the_coupling_eV": 3.21, "r²SCAN_gap_with_the_coupling_eV": 3.04, "valence_top_at": "zone-boundary point k = (0, 0, 1.5)", "conduction_bottom_at": "zone-boundary point k = (0, 0, 1.5)", "valence_spin_splitting_meV": 0, "valence_spin_splitting_coefficient_α_eV_Å": 0, "conduction_spin_splitting_meV": 0, "conduction_spin_splitting_coefficient_α_eV_Å": 0}, "structure": {"cell": {"a": 6.129, "c": 13.572}, "sites": [["Tl", "3a", 0, 0, 0], ["Ag", "6c", 0, 0, 0.2551], ["Al", "3b", 0, 0, 0.5], ["F", "18f", 0.0113, 0.247, 0.423]], "relaxed_in": "r²SCAN", "starting_structure": "a calculated one from the Alexandria database"}, "ground_state": {"method": "r²SCAN", "program": "dft", "energy_above_hull_meV_per_atom": 27, "magnetic_order": "none"}, "notes_on_the_results": {"notes": ["Without the coupling, neither edge is a threefold level that lies clear of the other bands, so no split-off energy is given."]}, "run_times": {"this_property": ["r²SCAN+SOC single point with band energies (10 atoms, 4×4×4 k-mesh, with a search for the band edges over many further k-points): 10 s on 16 vCPUs (Intel Xeon)."]}}